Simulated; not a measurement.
{"formula": "BaBe2(BO3)2", "space_group": "Fddd", "property": "spin–orbit splittings at the band edges", "method": {"name": "r²SCAN with spin–orbit coupling", "program": "dft", "known_error": "In our tests on 11 semiconductors with no atom heavier than tellurium, r²SCAN's split-off energies were typically 5% under the measured ones (in Carrier and Wei, arXiv:cond-mat/0403409), while its gaps are usually too narrow, and its spin splittings have had only one test against measurement (Sakano et al., arXiv:1205.3005)."}, "notes": ["The bands, and so the gap, were made self-consistent with spin–orbit coupling, with no atom moved.", "The crystal has an inversion, which with time reversal keeps every level twofold, so no band's spins are split.", "Coordinates of k are in the reciprocal axes of the conventional cell.", "The remaining notes are on the crystal's structure and ground state.", "The gap in r²SCAN is typically 20 to 30% too narrow, by our tests."], "values": {"r²SCAN_gap_without_the_coupling_eV": 6.26, "r²SCAN_gap_with_the_coupling_eV": 6.26, "valence_top_at": "near k = (0, 0.79, 0)", "conduction_bottom_at": "Γ", "valence_spin_splitting_meV": 0, "valence_spin_splitting_coefficient_α_eV_Å": 0, "conduction_spin_splitting_meV": 0, "conduction_spin_splitting_coefficient_α_eV_Å": 0}, "structure": {"origin_choice": 2, "cell": {"a": 6.289, "b": 11.735, "c": 12.999}, "sites": [["Ba", "8a", 0.125, 0.125, 0.125], ["Be", "16g", 0.125, 0.125, 0.5326], ["B", "16f", 0.125, 0.4102, 0.125], ["O", "16f", 0.125, 0.5273, 0.125], ["O", "32h", 0.0819, 0.3521, 0.0361]], "relaxed_in": "r²SCAN", "starting_structure": "a measured one from the Crystallography Open Database"}, "ground_state": {"method": "r²SCAN", "program": "dft", "energy_above_hull_meV_per_atom": 0, "magnetic_order": "none"}, "notes_on_the_results": {"notes": ["Without the coupling, neither edge is a threefold level that lies clear of the other bands, so no split-off energy is given."]}, "run_times": {"this_property": ["r²SCAN+SOC single point with band energies (22 atoms, 45 k-points, with a search for the band edges over many further k-points): 17 s on 16 vCPUs (AMD EPYC)."]}}